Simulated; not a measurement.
{"formula": "LiY4Ru3", "space_group": "P4/mmm", "property": "orbital make-up of the electronic states", "method": {"name": "r²SCAN, with Löwdin's projections of the states", "program": "our DFT code", "known_error": "In our tests on 61 crystals, our DFT code and VASP agreed within 0.05 eV on a centre and 1 point on a share nine times in ten, but another choice of orbitals often changes a share by 10 to 60% of itself, and typically moves a centre by 0.1 eV, or by 0.3 for an early metal's d and 0.7 for a metal's p."}, "notes": ["Our DFT code projects the states on free atoms' orbitals, made orthogonal by Löwdin's method, and our own script averages over energy, so counts and shares are approximate.", "A shell's centre is the mean energy of the middle 80% of its filled states, over all its element's atoms, and its marks are the means around their 10% and 90% points. Its count includes its share of the bonds, so a formally empty shell has one too.", "Energies are from the Fermi level, and states are counted down to −12 eV, or −17 for Y 4d. A shell may have gaps between its marks, so its centre is a mean and needn't be a level. Weight in a distant band can pull a mark far out, and the centre too.", "Densities of states are of both spins, and are converged to about 5%, except beside narrow peaks and in dips. Those at the Fermi level are averaged over about 0.1 eV, so beside a steep edge they take in its tail.", "The rest of the states lies in shells that aren't named, such as most elements' outer s, or in no orbital, as between the atoms. Most metals' empty p shells aren't projected on, so their neighbours' counts and shares take in part of that weight.", "The d shell of Y is wide enough to take in part of the neighbours' states, so its weight in the filled states and at the Fermi level can be too high."], "values": {"filled_shells": {"Y 4d": {"electrons_per_atom": 2.1, "centre_eV": -1.74, "lower_mark_eV": -2.9, "upper_mark_eV": -0.5}, "Ru 4d": {"electrons_per_atom": 7.5, "centre_eV": -1.57, "lower_mark_eV": -2.6, "upper_mark_eV": -0.7}}, "states_at_the_fermi_level_per_eV_per_atom": 0.4, "mean_states_per_eV_per_atom_in_ranges_from_the_fermi_level": {"−1.5 to 0 eV": 1.33, "−0.3 to 0 eV": 0.46, "0 to 0.3 eV": 0.36, "0 to 1.5 eV": 0.51}, "shares_at_the_fermi_level_percent": {"Y 4d": 43, "Ru 4d": 30, "the rest": 27}, "states_at_the_fermi_level_per_eV_per_atom_of_its_element": {"Y 4d": 0.35, "Ru 4d": 0.32}}, "structure": {"cell": {"a": 4.838, "c": 6.936}, "sites": [["Li", "1a", 0, 0, 0], ["Y", "4i", 0, 0.5, 0.261], ["Ru", "1b", 0, 0, 0.5], ["Ru", "1c", 0.5, 0.5, 0], ["Ru", "1d", 0.5, 0.5, 0.5]], "relaxed_in": "r²SCAN", "starting_structure": "a calculated one from the Alexandria database"}, "ground_state": {"method": "r²SCAN", "program": "our DFT code", "energy_above_hull_meV_per_atom": 0, "magnetic_order": "none"}, "notes_on_the_results": {"notes": ["Within 1.5 eV of the Fermi level the density of states, per eV and atom and averaged over about 0.1 eV, is highest (2.61) at the lower end of that range. Within 1.5 eV of the Fermi level it is lowest (0.34) at +0.10 eV."]}, "run_times": {"this_property": ["Our DFT code, r²SCAN single point with density of states (8 atoms, 320 k-points, 1,960-point k-mesh for the density of states): 21 s on 16 vCPUs (Intel Xeon)."]}}